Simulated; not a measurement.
{"series": "A molecule breaks one of a surface atom's bonds (the etchant: H₂O; the proton's relay: H₂O; the surface: amorphous Si₂N₂O with 1.7 NH₂, 3.4 OH and 3.4 NH per nm²; the site: 1; the atom's end groups: (OH); the atom's bonds to the solid: 3; the kind of bond: one to the solid)", "what_changes": "the bond", "about": "These values are gathered from the members' own records, and the series may have further members that aren't given here. A pair of members is compared in the methods that have both. The methods disagree on it if two put it in opposite orders, each by more than any stated margin, and it's otherwise too close to tell if one is within that margin. Signs are counted likewise. A percentage is null where the mean size is within the margin. Agreement between methods doesn't show that they're right.", "quantities": [{"quantity": "the barrier from the lowest earlier minimum on the surface to the saddle, in eV"}, {"quantity": "the largest rise on the whole way from the reactants to the products, any desorption included, in eV"}, {"quantity": "the saddle's energy from the gas, in eV"}, {"quantity": "the adsorption energy, in eV", "methods_and_checks": ["Plane-wave PAW DFT on slabs in VASP 6.6.1, with no zero-point terms. A learned potential proposed the structures, r²SCAN+rVV10 converged them, and any other method is a single point on those. Where 17 saddles from the same search were set against experiments, mostly for small molecules on silicon and metals, r²SCAN+rVV10's energy from the gas was off by 0.38 eV on average (70% of their mean size), and too low in 16. Against seven measured activation energies of eliminations from silanes, halodisilanes and germanes in the gas, r²SCAN+rVV10 with zero-point terms was off by 0.18 eV on average (8%), and missed our mark on the changes between like reactions (0.28 eV off, or about 100% of their mean size). On those molecules ωB97M-V (7%) and CCSD(T) (5%) met our marks. The highest step of one atom's removal didn't predict the measured activation energies of eight whole etches of Si and SiO₂, and missed our mark. Three of those, all by halogens or their atoms, had a stage for which no path to a stable product was found, and the other five were off by 0.8 eV on average (about 80%). These checks, and any counts of repeated searches, are from calculations in our DFT code, another code. The quickest 26 of 28 steps that were searched afresh in both codes had the same sort of outcome, though in one a search found only a part of the path. Their r²SCAN+rVV10 barriers and other energies differed by a mean 0.018 eV (under 2%), and by at most 0.05 eV but for two reaction energies (0.13 and 0.28 eV), whose searches probably found different products. The other 2 weren't compared. RPBE has no dispersion term, so can put a state that dispersion binds, as it does a large adsorbed molecule, far too high. The methods' agreement is therefore also counted without it."], "agreement": {"margin": 0.03, "all methods but RPBE": {"on_each_pair's_order": {"agree": 0, "disagree": 0, "too_close_to_tell": 1}}, "all methods": {"on_each_pair's_order": {"agree": 0, "disagree": 0, "too_close_to_tell": 1}}, "HSE06-D3(BJ) against r²SCAN+rVV10": {"on_each_pair's_order": {"agree": 0, "disagree": 0, "too_close_to_tell": 1}, "mean_difference": 0.07, "mean_absolute_difference_as_percent_of_the_mean_size": 4.7}, "rev-vdW-DF2 against r²SCAN+rVV10": {"on_each_pair's_order": {"agree": 0, "disagree": 0, "too_close_to_tell": 1}, "mean_difference": 0.09, "mean_absolute_difference_as_percent_of_the_mean_size": 6.1}, "RPBE against r²SCAN+rVV10": {"on_each_pair's_order": {"agree": 0, "disagree": 0, "too_close_to_tell": 1}, "mean_difference": 0.83, "mean_absolute_difference_as_percent_of_the_mean_size": 56.1}}}, {"quantity": "the reaction energy, in eV", "methods_and_checks": ["Plane-wave PAW DFT on slabs in VASP 6.6.1, with no zero-point terms. A learned potential proposed the structures, r²SCAN+rVV10 converged them, and any other method is a single point on those. Where 17 saddles from the same search were set against experiments, mostly for small molecules on silicon and metals, r²SCAN+rVV10's energy from the gas was off by 0.38 eV on average (70% of their mean size), and too low in 16. Against seven measured activation energies of eliminations from silanes, halodisilanes and germanes in the gas, r²SCAN+rVV10 with zero-point terms was off by 0.18 eV on average (8%), and missed our mark on the changes between like reactions (0.28 eV off, or about 100% of their mean size). On those molecules ωB97M-V (7%) and CCSD(T) (5%) met our marks. The highest step of one atom's removal didn't predict the measured activation energies of eight whole etches of Si and SiO₂, and missed our mark. Three of those, all by halogens or their atoms, had a stage for which no path to a stable product was found, and the other five were off by 0.8 eV on average (about 80%). These checks, and any counts of repeated searches, are from calculations in our DFT code, another code. The quickest 26 of 28 steps that were searched afresh in both codes had the same sort of outcome, though in one a search found only a part of the path. Their r²SCAN+rVV10 barriers and other energies differed by a mean 0.018 eV (under 2%), and by at most 0.05 eV but for two reaction energies (0.13 and 0.28 eV), whose searches probably found different products. The other 2 weren't compared. RPBE has no dispersion term, so can put a state that dispersion binds, as it does a large adsorbed molecule, far too high. The methods' agreement is therefore also counted without it."], "agreement": {"margin": 0.03, "all methods but RPBE": {"on_each_pair's_order": {"agree": 1, "disagree": 0}}, "all methods": {"on_each_pair's_order": {"agree": 1, "disagree": 0}}, "HSE06-D3(BJ) against r²SCAN+rVV10": {"on_each_pair's_order": {"agree": 1, "disagree": 0}, "mean_difference": 0.13, "mean_absolute_difference_as_percent_of_the_mean_size": 17.1}, "rev-vdW-DF2 against r²SCAN+rVV10": {"on_each_pair's_order": {"agree": 1, "disagree": 0}, "mean_difference": 0.14, "mean_absolute_difference_as_percent_of_the_mean_size": 18.4}, "RPBE against r²SCAN+rVV10": {"on_each_pair's_order": {"agree": 1, "disagree": 0}, "mean_difference": 0.57, "mean_absolute_difference_as_percent_of_the_mean_size": 75.0}}}]}